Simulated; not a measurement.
{"material": "amorphous Pr₀.₆Ge₀.₄O₁.₇ on GaN", "family": "amorphous insulators on GaN and silicon carbide", "design": {"channel": "GaN", "host": "Pr", "guest": "Ge", "share": 0.4, "nitrogen": 0}, "what": "one cell of amorphous Pr₀.₆Ge₀.₄O₁.₇", "formula": "Pr22Ge15O63", "method": "Quenched from the melt with the learned potential PET-MAD, which also gave the vibrations, and relaxed with its cell in r²SCAN (our DFT code). The gap with vibrations is from one snapshot, so its difference from the gap at rest is noisy. A gap is at Γ. It passes over one filled level for every 20 anions, and up to as many empty ones that are spread over fewer than ten atoms. The optical permittivity is from r²SCAN in VASP.", "check_against_measurements": {"summary": "Barriers for holes were compared with 18 photoemission values from three groups, mostly of simple oxides on GaN. A change of insulator within one group's values was 0.63 eV off, against 1.03 eV for predicting no change, but among the metal oxides alone it was hardly better than predicting no change. Barriers for electrons failed the same check (1.6 eV off, no better than no change), and oxynitrides, the interface's own dipole and the other properties are unchecked.", "properties": {"barrier for holes": {"bar": "missed, with an error in a change of 0.63 eV, where 0.5 was allowed and predicting no change gives 1.03", "least_change_taken_as_resolved": "0.65 eV"}}, "failed": {"barrier for electrons": "an error in a change of 1.63 eV, against a bar of 0.50 and 1.60 for predicting no change"}}, "known_limit": "Against 12 measured cases on GaN and SiC, ten of this method's conduction edges were within about 0.8 eV, as often high as low. MgO's was about 3 eV too low, and that of an oxide of Al and Ti 1.5 eV too high. So a change in the barrier for electrons between insulators was no better than predicting none. Where our DFT code holds a lanthanide's 4f shell in the core, it uses pslibrary's PAW files with an added f projector. That projector was set by agreement with VASP, so a repeat in VASP isn't wholly independent.", "caveats": ["The learned potential treated Pr as La. DFT has Pr with its 4f shell in the core, so the edges leave out any 4f levels.", "By our own rule, a cell is partly crystallised if its cations' strongest Bragg peak is over half a perfect crystal's. Glassy ones have 0.15 to 0.4 of it, and some lie between.", "The hybrid's gaps of these glasses can miss those of real films by about 2 eV either way. Silica's is 9.9 eV against a measured 8.9 (Afanas'ev and Stesmans, 2000), and MgO's barriers on GaN are 2.3 eV for holes and 0.1 for electrons, against a measured 1.2 and 2.8 (Supardan and colleagues, 2019)."], "quench_ps": 14.7, "partly_crystallised": false, "density_g_cm3": 5.636, "optical_permittivity_zz": 3.596, "gap_ev": {"r2scan": 3.684, "hse06": 4.705, "dielectric_dependent_pbe0": 5.701, "dielectric_dependent_pbe0_with_vibrations": 5.247}, "cations": {"Ge": {"anions_around": 4.133, "median_bond_angstrom": 1.764}, "Pr": {"anions_around": 7.0, "median_bond_angstrom": 2.48}}, "largest_force_left_ev_angstrom": 0.045, "structure_from_learned_potential": {"lattice_angstrom": [[11.625, 0.0, 0.0], [0.0, 11.625, 0.0], [0.0, 0.0, 11.625]], "sites_fractional": [["O", 0.1498, 0.2347, 0.7504], ["Ge", 0.4053, 0.4428, 0.9778], ["Pr", 0.8054, 0.4324, 0.6165], ["Ge", 0.6603, 0.6522, 0.0957], ["O", 0.1316, 0.6827, 0.472], ["O", 0.8116, 0.1553, 0.2264], ["O", 0.0332, 0.3481, 0.022], ["Ge", 0.8866, 0.0585, 0.1403], ["Ge", 0.7978, 0.8307, 0.2365], ["Pr", 0.2048, 0.4239, 0.7679], ["O", 0.6091, 0.3071, 0.5875], ["O", 0.5328, 0.1098, 0.1361], ["Ge", 0.3403, 0.0142, 0.9007], ["Pr", 0.1069, 0.256, 0.212], ["O", 0.1683, 0.6636, 0.9413], ["O", 0.9807, 0.9173, 0.7482], ["O", 0.0237, 0.3752, 0.6351], ["O", 0.9282, 0.5362, 0.4847], ["Pr", 0.2192, 0.058, 0.4384], ["O", 0.2029, 0.9596, 0.9116], ["Pr", 0.9022, 0.7187, 0.5602], ["Ge", 0.7045, 0.7764, 0.7542], ["O", 0.0787, 0.6734, 0.6986], ["O", 0.984, 0.3496, 0.3342], ["O", 0.8333, 0.739, 0.3488], ["Pr", 0.6757, 0.2449, 0.0707], ["O", 0.5637, 0.7437, 0.7191], ["Pr", 0.4175, 0.4635, 0.2724], ["O", 0.6081, 0.0379, 0.6775], ["Pr", 0.1487, 0.542, 0.0995], ["O", 0.7213, 0.0532, 0.4532], ["O", 0.3298, 0.73, 0.6556], ["Pr", 0.5135, 0.2263, 0.743], ["O", 0.8527, 0.2281, 0.6297], ["O", 0.5358, 0.2766, 0.3357], ["O", 0.5642, 0.8803, 0.4917], ["O", 0.4059, 0.0582, 0.4935], ["Ge", 0.6697, 0.9655, 0.5612], ["O", 0.443, 0.9088, 0.9244], ["O", 0.8125, 0.4019, 0.1165], ["O", 0.6684, 0.8999, 0.2504], ["Pr", 0.5328, 0.0492, 0.3431], ["Pr", 0.0752, 0.7892, 0.311], ["O", 0.2679, 0.3794, 0.9599], ["O", 0.7872, 0.0435, 0.0276], ["O", 0.336, 0.1375, 0.9953], ["Ge", 0.3981, 0.1817, 0.1274], ["O", 0.9512, 0.1721, 0.8236], ["O", 0.8043, 0.3892, 0.8866], ["Ge", 0.0549, 0.9581, 0.6248], ["O", 0.7516, 0.3684, 0.4176], ["O", 0.7029, 0.5927, 0.9644], ["Pr", 0.7886, 0.0579, 0.8062], ["O", 0.0392, 0.1101, 0.586], ["O", 0.2505, 0.8748, 0.359], ["O", 0.444, 0.3253, 0.1083], ["O", 0.5259, 0.4886, 0.4494], ["O", 0.3769, 0.5445, 0.0898], ["O", 0.6479, 0.5761, 0.2241], ["Ge", 0.9055, 0.4273, 0.0004], ["O", 0.8269, 0.6852, 0.7556], ["O", 0.3053, 0.1595, 0.2418], ["O", 0.003, 0.8945, 0.4957], ["O", 0.2494, 0.5276, 0.5961], ["O", 0.0194, 0.1018, 0.0915], ["Pr", 0.0004, 0.7379, 0.8711], ["Pr", 0.6045, 0.926, 0.0444], ["Pr", 0.1189, 0.1539, 0.9268], ["Pr", 0.6087, 0.6944, 0.4062], ["O", 0.7808, 0.7492, 0.1079], ["Ge", 0.0024, 0.2291, 0.6865], ["Pr", 0.1082, 0.4713, 0.4447], ["O", 0.9178, 0.9207, 0.2085], ["Ge", 0.2001, 0.6737, 0.607], ["O", 0.2234, 0.4241, 0.2726], ["Ge", 0.6016, 0.3532, 0.4463], ["O", 0.3874, 0.3745, 0.7184], ["O", 0.9609, 0.5653, 0.9846], ["Ge", 0.6734, 0.472, 0.8836], ["O", 0.7633, 0.8699, 0.6338], ["O", 0.4386, 0.9038, 0.2156], ["Pr", 0.4663, 0.5531, 0.6641], ["O", 0.405, 0.5551, 0.8667], ["O", 0.6439, 0.1678, 0.8927], ["O", 0.4125, 0.6779, 0.3334], ["O", 0.3759, 0.0764, 0.7696], ["O", 0.7189, 0.6185, 0.5352], ["O", 0.0592, 0.1226, 0.3392], ["Pr", 0.8511, 0.5069, 0.2951], ["O", 0.6451, 0.4861, 0.7412], ["O", 0.718, 0.8712, 0.871], ["O", 0.2048, 0.9439, 0.6143], ["Pr", 0.8851, 0.1796, 0.4243], ["Pr", 0.3517, 0.7258, 0.9718], ["Ge", 0.3467, 0.7978, 0.2668], ["O", 0.034, 0.6006, 0.2543], ["O", 0.2428, 0.7409, 0.1677], ["O", 0.5578, 0.3931, 0.946], ["O", 0.5422, 0.7348, 0.062], ["Pr", 0.4128, 0.9175, 0.6426]]}, "structure_after_r2scan": {"lattice_angstrom": [[11.269, -0.226, 0.096], [-0.226, 11.546, 0.111], [0.096, 0.111, 11.776]], "sites_fractional": [["O", 0.1531, 0.2215, 0.7323], ["Ge", 0.402, 0.4101, 0.9707], ["Pr", 0.8058, 0.4181, 0.6129], ["Ge", 0.6605, 0.6522, 0.0916], ["O", 0.1323, 0.698, 0.4844], ["O", 0.8037, 0.1475, 0.232], ["O", 0.0617, 0.3765, 0.025], ["Ge", 0.8898, 0.0626, 0.1435], ["Ge", 0.7981, 0.8292, 0.2355], ["Pr", 0.2225, 0.4094, 0.7446], ["O", 0.6078, 0.3191, 0.5791], ["O", 0.5375, 0.1202, 0.1336], ["Ge", 0.3168, 0.9915, 0.9152], ["Pr", 0.1155, 0.2718, 0.2133], ["O", 0.1979, 0.681, 0.9327], ["O", 0.9696, 0.9252, 0.7427], ["O", 0.0248, 0.3734, 0.6286], ["O", 0.9197, 0.5421, 0.4898], ["Pr", 0.2222, 0.0705, 0.4338], ["O", 0.1666, 0.9549, 0.9054], ["Pr", 0.8941, 0.7163, 0.5769], ["Ge", 0.7023, 0.7707, 0.7761], ["O", 0.0731, 0.6794, 0.7025], ["O", 0.9901, 0.3554, 0.3386], ["O", 0.8263, 0.735, 0.349], ["Pr", 0.7003, 0.2398, 0.0622], ["O", 0.56, 0.7115, 0.7598], ["Pr", 0.4284, 0.4672, 0.2509], ["O", 0.5998, 0.0366, 0.6768], ["Pr", 0.1605, 0.5815, 0.1074], ["O", 0.72, 0.0454, 0.4567], ["O", 0.3289, 0.7407, 0.6809], ["Pr", 0.5094, 0.22, 0.7344], ["O", 0.8453, 0.2161, 0.6303], ["O", 0.5368, 0.2786, 0.3253], ["O", 0.5509, 0.8699, 0.5004], ["O", 0.4156, 0.0738, 0.4963], ["Ge", 0.6617, 0.9576, 0.5658], ["O", 0.4257, 0.8946, 0.9382], ["O", 0.831, 0.4036, 0.1255], ["O", 0.6634, 0.8907, 0.2561], ["Pr", 0.5423, 0.0573, 0.3423], ["Pr", 0.0714, 0.8006, 0.3258], ["O", 0.2953, 0.3137, 0.9123], ["O", 0.7869, 0.0458, 0.0316], ["O", 0.308, 0.0951, 0.028], ["Ge", 0.3902, 0.1658, 0.1338], ["O", 0.9497, 0.1809, 0.8239], ["O", 0.8217, 0.3995, 0.903], ["Ge", 0.0433, 0.9634, 0.6173], ["O", 0.7558, 0.3656, 0.4142], ["O", 0.6954, 0.5989, 0.957], ["Pr", 0.783, 0.0586, 0.8041], ["O", 0.0342, 0.1133, 0.5724], ["O", 0.2585, 0.8876, 0.3665], ["O", 0.3994, 0.3167, 0.1085], ["O", 0.5235, 0.4901, 0.4305], ["O", 0.3668, 0.5299, 0.0591], ["O", 0.6471, 0.5724, 0.219], ["Ge", 0.9256, 0.4469, 0.011], ["O", 0.8311, 0.6907, 0.7705], ["O", 0.3075, 0.156, 0.2592], ["O", 0.9838, 0.893, 0.4975], ["O", 0.2578, 0.5417, 0.5905], ["O", 0.0174, 0.1296, 0.0891], ["Pr", 0.029, 0.7631, 0.8728], ["Pr", 0.5926, 0.9264, 0.0552], ["Pr", 0.1285, 0.1675, 0.9205], ["Pr", 0.6049, 0.6987, 0.3999], ["O", 0.7824, 0.7546, 0.1062], ["Ge", 0.0011, 0.2254, 0.6816], ["Pr", 0.1125, 0.4919, 0.4396], ["O", 0.9236, 0.9233, 0.2077], ["Ge", 0.2027, 0.6814, 0.6163], ["O", 0.2295, 0.4432, 0.2738], ["Ge", 0.5993, 0.3556, 0.4362], ["O", 0.3876, 0.3556, 0.6621], ["O", 0.9709, 0.5929, 0.0051], ["Ge", 0.6804, 0.4648, 0.8936], ["O", 0.7493, 0.8632, 0.6452], ["O", 0.4407, 0.9222, 0.2126], ["Pr", 0.4964, 0.5342, 0.6452], ["O", 0.4114, 0.503, 0.8409], ["O", 0.6477, 0.1782, 0.8826], ["O", 0.4136, 0.6865, 0.3176], ["O", 0.3664, 0.0683, 0.792], ["O", 0.6895, 0.6135, 0.5538], ["O", 0.0574, 0.1235, 0.332], ["Pr", 0.8525, 0.5119, 0.2978], ["O", 0.6474, 0.4464, 0.7543], ["O", 0.7046, 0.8753, 0.8811], ["O", 0.1966, 0.9477, 0.6058], ["Pr", 0.8869, 0.1821, 0.4209], ["Pr", 0.3992, 0.6918, 0.9108], ["Ge", 0.3451, 0.8115, 0.2647], ["O", 0.0379, 0.609, 0.2717], ["O", 0.2257, 0.7614, 0.1813], ["O", 0.5682, 0.3901, 0.9791], ["O", 0.5352, 0.729, 0.0662], ["Pr", 0.3967, 0.9332, 0.6423]]}, "run_times": ["r²SCAN and HSE06 on the channel's crystal in our DFT code (4 atoms): 11 s on 16 vCPUs (Intel Xeon).", "melt, quench and vibrations of the glass with PET-MAD, 6 runs (100 atoms): 1,585 to 2,849 s each on 4 vCPUs (AMD EPYC).", "r²SCAN relaxation of the glass in our DFT code, 6 runs (100 atoms): 306 to 564 s each on 16 vCPUs (Intel Xeon).", "levels of the glass in our DFT code, once with HSE06 and twice with dielectric-dependent PBE0, 6 runs (100 atoms): 336 to 656 s each on 16 vCPUs (Intel Xeon).", "melt and quench of the insulator on the channel with PET-MAD, 10 runs (285 atoms): 837 to 1,664 s each on 16 vCPUs (AMD EPYC, Intel Xeon).", "r²SCAN relaxation of the stack in our DFT code, 10 runs (375 atoms): 678 to 1,646 s each on 16 vCPUs (Intel Xeon)."]}